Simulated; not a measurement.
{"formula": "ZnGa2GeN4", "space_group": "I-42m", "property": "Seebeck coefficient against doping and temperature", "of": {"carriers": "holes"}, "method": {"name": "Boltzmann equation at a constant relaxation time, on r²SCAN's bands with spin–orbit coupling", "program": "The DFT code and BoltzTraP2 26.3.1"}, "notes": ["BoltzTraP2 interpolated the bands from 203 k-points that symmetry leaves distinct, and misses further points near the edges by about 1 meV.", "Each mass is that of one parabolic band with as many holes and the same conductivity or Seebeck coefficient.", "The values without an axis are for grains of all orientations side by side.", "While one sign of carrier conducts, the coefficient depends on how the relaxation time changes with energy, and not on its length. The second set of values has scattering in proportion to the density of states, which in doped crystals missed measurements by more, nearly always falling short, and sometimes had the wrong sign.", "Doping only moves the Fermi level in the static crystal's bands, which is crude at 10²¹ per cm³. Phonon drag and polarons are left out, and whether the crystal can be so doped or so heated isn't calculated.", "The remaining notes are on the crystal's structure and ground state.", "The gap in r²SCAN is typically 20 to 30% too narrow, by our tests."], "caution": "Some of these results are doubtful; see the notes after them.", "values": {"net_doping_per_cm3": [1e+18, 1e+19, 1e+20, 1e+21], "seebeck_coefficient_microvolt_per_K": {"300 K": [587, 394, 222, 91], "600 K": [720, 523, 329, 156], "900 K": [783, 585, 388, 202]}, "seebeck_coefficient_with_scattering_by_density_of_states_microvolt_per_K": {"300 K": [439, 249, 109, 52], "600 K": [601, 404, 222, 93], "900 K": [685, 487, 295, 131]}, "seebeck_coefficient_by_axis_microvolt_per_K": {"a": {"300 K": [599, 404, 225, 91], "600 K": [722, 524, 330, 156], "900 K": [783, 585, 388, 201]}, "c": {"300 K": [568, 376, 217, 91], "600 K": [718, 520, 328, 158], "900 K": [784, 586, 390, 205]}}, "conductivity_over_relaxation_time_1e18_per_ohm_m_s": {"300 K": [0.03, 0.29, 2.8, 26], "600 K": [0.026, 0.26, 2.6, 25], "900 K": [0.024, 0.24, 2.4, 23]}, "conductivity_over_relaxation_time_by_axis_1e18_per_ohm_m_s": {"a": {"300 K": [0.028, 0.28, 2.8, 26], "600 K": [0.026, 0.26, 2.6, 24], "900 K": [0.024, 0.24, 2.3, 22]}, "c": {"300 K": [0.033, 0.32, 2.9, 26], "600 K": [0.027, 0.27, 2.7, 25], "900 K": [0.025, 0.25, 2.5, 24]}}, "fermi_level_below_the_valence_band_top_eV": {"300 K": [-0.09, -0.03, 0.04, 0.15], "600 K": [-0.27, -0.15, -0.03, 0.13], "900 K": [-0.48, -0.3, -0.12, 0.09]}, "conductivity_mass_in_electron_masses": {"300 K": [0.95, 0.96, 1.0, 1.1], "600 K": [1.1, 1.1, 1.1, 1.1], "900 K": [1.2, 1.2, 1.2, 1.2]}, "seebeck_mass_in_electron_masses": {"300 K": [2.1, 2.1, 2.5, 3.2], "600 K": [2.9, 2.9, 3.0, 3.2], "900 K": [3.1, 3.1, 3.2, 3.3]}, "highest_power_factor_over_relaxation_time_1e10_W_per_m_K2_s": {"300 K": 22, "600 K": 60, "900 K": 93}, "doping_at_that_power_factor_per_cm3": {"300 K": 7e+20, "600 K": 1e+21, "900 K": 1e+21}, "seebeck_coefficient_at_that_power_factor_microvolt_per_K": {"300 K": 108, "600 K": 156, "900 K": 202}, "gap_of_these_bands_eV": 2.09}, "structure": {"cell": {"a": 4.524, "c": 8.867}, "sites": [["Zn", "2a", 0, 0, 0], ["Ga", "4d", 0, 0.5, 0.25], ["Ge", "2b", 0, 0, 0.5], ["N", "8i", 0.234, 0.234, 0.3748]], "relaxed_in": "r²SCAN", "starting_structure": "a calculated one from the Alexandria database"}, "ground_state": {"method": "r²SCAN", "program": "dft", "energy_above_hull_meV_per_atom": 6, "magnetic_order": "none"}, "notes_on_the_results": {"notes": ["The bands have a gap of 2.09 eV, against a gap of 2.09 eV without spin–orbit coupling.", "Within 0.3 eV of their top, the valence bands have maxima at Γ (one valley) and at Γ (one valley, shared by 2 bands, 0.08 eV lower).", "The highest power factor is sought among the dopings of 10¹⁷ to 10²¹ per cm³ that give the coefficient the carriers' own sign, and leave the Fermi level within 0.5 eV of the gap. At 600 and 900 K it is still rising at one of those limits."], "on_the_method": {"known_error": "In our only tests with gaps over 1 eV in r²SCAN, on three oxides and TiCoSb, whose gaps reach 2.2 eV, it fell short of all 14 measured coefficients, typically by a third."}}, "run_times": {"this_property": ["r²SCAN+SOC single point with band energies, 3 runs (8 atoms, 5×5×5 k-mesh): from 10 s (bands at 50 k-points) to 14 s (bands at 102 k-points) on 16 vCPUs (AMD EPYC), summing to 34 s.", "r²SCAN+SOC single point with band energies (8 atoms, 5×5×5 k-mesh, bands at 7 k-points): 20 s on 4 vCPUs (AMD EPYC).", "BoltzTraP2, band interpolation and Boltzmann transport (8 atoms, 10 bands, 203 irreducible k-points): 18 s on 4 vCPUs (AMD EPYC).", "BoltzTraP2, band interpolation and search for valleys (8 atoms, 10 bands, 203 irreducible k-points): 18 s on 4 vCPUs (AMD EPYC).", "Together these used 13 vCPU-minutes."]}}